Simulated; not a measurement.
{"formula": "HfO2", "space_group": "P4_2/nmc", "property": "Seebeck coefficient against doping and temperature", "of": {"carriers": "holes"}, "method": {"name": "Boltzmann equation at a constant relaxation time, on r²SCAN's bands with spin–orbit coupling", "program": "The DFT code and BoltzTraP2 26.3.1", "known_error": "In our only tests with gaps over 1 eV in r²SCAN, on three oxides and TiCoSb, whose gaps reach 2.2 eV, it fell short of all 14 measured coefficients, typically by a third."}, "notes": ["BoltzTraP2 interpolated the bands from 310 k-points that symmetry leaves distinct, and misses further points near the edges by about 2 meV.", "Each mass is that of one parabolic band with as many holes and the same conductivity or Seebeck coefficient.", "The values without an axis are for grains of all orientations side by side.", "While one sign of carrier conducts, the coefficient depends on how the relaxation time changes with energy, and not on its length. The second set of values has scattering in proportion to the density of states, which in doped crystals missed measurements by more, nearly always falling short, and sometimes had the wrong sign.", "Doping only moves the Fermi level in the static crystal's bands, which is crude at 10²¹ per cm³. Phonon drag and polarons are left out, and whether the crystal can be so doped or so heated isn't calculated.", "The remaining notes are on the crystal's structure and ground state.", "The gap in r²SCAN is typically 20 to 30% too narrow, by our tests."], "caution": "Some of these results are doubtful; see the notes after them.", "values": {"net_doping_per_cm3": [1e+18, 1e+19, 1e+20, 1e+21], "seebeck_coefficient_microvolt_per_K": {"300 K": [787, 589, 392, 206], "600 K": [874, 676, 478, 282], "900 K": [916, 718, 519, 322]}, "seebeck_coefficient_with_scattering_by_density_of_states_microvolt_per_K": {"300 K": [680, 483, 292, 142], "600 K": [822, 624, 427, 241], "900 K": [884, 686, 488, 294]}, "seebeck_coefficient_by_axis_microvolt_per_K": {"a": {"300 K": [772, 574, 378, 198], "600 K": [869, 671, 473, 278], "900 K": [911, 713, 515, 318]}, "c": {"300 K": [810, 611, 413, 217], "600 K": [881, 683, 484, 287], "900 K": [921, 723, 525, 327]}}, "conductivity_over_relaxation_time_1e18_per_ohm_m_s": {"300 K": [0.014, 0.14, 1.4, 13], "600 K": [0.012, 0.12, 1.2, 12], "900 K": [0.011, 0.11, 1.1, 11]}, "conductivity_over_relaxation_time_by_axis_1e18_per_ohm_m_s": {"a": {"300 K": [0.013, 0.13, 1.3, 12], "600 K": [0.01, 0.1, 1.0, 10], "900 K": [0.0096, 0.096, 0.96, 9.4]}, "c": {"300 K": [0.017, 0.17, 1.7, 17], "600 K": [0.016, 0.16, 1.6, 16], "900 K": [0.015, 0.15, 1.5, 15]}}, "fermi_level_below_the_valence_band_top_eV": {"300 K": [-0.16, -0.1, -0.04, 0.03], "600 K": [-0.39, -0.27, -0.15, -0.03], "900 K": [-0.64, -0.46, -0.28, -0.1]}, "conductivity_mass_in_electron_masses": {"300 K": [2.0, 2.0, 2.0, 2.1], "600 K": [2.3, 2.3, 2.3, 2.3], "900 K": [2.5, 2.5, 2.5, 2.5]}, "seebeck_mass_in_electron_masses": {"300 K": [9.7, 9.7, 9.8, 10], "600 K": [9.5, 9.6, 9.6, 9.5], "900 K": [8.8, 8.8, 8.8, 8.7]}, "highest_power_factor_over_relaxation_time_1e10_W_per_m_K2_s": {"300 K": 57, "600 K": 96, "900 K": 120}, "doping_at_that_power_factor_per_cm3": {"300 K": 1e+21, "600 K": 1e+21, "900 K": 1e+21}, "seebeck_coefficient_at_that_power_factor_microvolt_per_K": {"300 K": 206, "600 K": 282, "900 K": 322}, "gap_of_these_bands_eV": 5.27}, "structure": {"origin_choice": 2, "cell": {"a": 3.577, "c": 5.202}, "sites": [["Hf", "2a", 0.75, 0.25, 0.75], ["O", "4d", 0.25, 0.25, 0.0539]], "relaxed_in": "r²SCAN", "starting_structure": "a calculated one from the Materials Project"}, "ground_state": {"method": "r²SCAN", "program": "dft", "energy_above_hull_meV_per_atom": 48, "magnetic_order": "none"}, "notes_on_the_results": {"notes": ["The bands have a gap of 5.27 eV, against a gap of 5.27 eV without spin–orbit coupling.", "Within 0.3 eV of their top, the valence bands have maxima at Z (one valley, shared by 2 bands), at a point near k = (0.21, 0.21, 0) (4 valleys, 0.02 eV lower), at A (one valley, shared by 2 bands, 0.02 eV lower), at a point near k = (0.1, 0.1, 0) (4 valleys, 0.12 eV lower) and further off at other points. Here k is in the reciprocal axes of the conventional cell. Valleys with a barrier of under 15 meV between them count as one.", "The highest power factor is sought among the dopings of 10¹⁷ to 10²¹ per cm³ that give the coefficient the carriers' own sign, and leave the Fermi level within 0.5 eV of the gap. At 300, 600 and 900 K it is still rising at one of those limits.", "The remaining notes are on the crystal's structure and ground state.", "The crystal lies 48 meV per atom above another structure of this formula, a measured one (COD 1528988) in space group P2_1/c."]}, "run_times": {"this_property": ["r²SCAN+SOC single point with band energies, 2 runs (6 atoms, 150 k-points): 37 s (bands at 49 k-points) and 65 s (bands at 72 k-points) on 4 vCPUs.", "r²SCAN+SOC single point with band energies (6 atoms, 150 k-points, bands at 225 k-points): 18 s on 16 vCPUs (AMD EPYC).", "BoltzTraP2, band interpolation and Boltzmann transport (6 atoms, 10 bands, 310 irreducible k-points): 14 s on 4 vCPUs (Intel Xeon).", "BoltzTraP2, band interpolation and search for valleys (6 atoms, 10 bands, 310 irreducible k-points): 6 s on 4 vCPUs (AMD EPYC).", "Together these used 13 vCPU-minutes."]}}